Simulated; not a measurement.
{"material": "amorphous SiO₂/largely crystalline HfO₂ with an oxide layer of 50% Ca and 50% Ce, at 10.9×10¹⁴ cations/cm²", "family": "thinner and thicker dipole layers between amorphous silica and largely crystalline hafnia", "design": {"dopant": "Ca", "codopant": "Ce", "share": 50, "cations": 12}, "added_cations_1e14_per_cm2": {"Ca": 5.44, "Ce": 5.44}, "method": "Learned potentials made this structure. NEP89 quenched the two films, and PET-MAD relaxed them, and then, with every mass set to 25 u, melted the middle of the stack at 5000 K, held it at 3200 K for 4.5 ps, cooled it to 1400 K in 9 ps and then to 100 K, and relaxed it. r²SCAN at 500 eV (PAW, Γ point, dipole correction) then relaxed it for up to 12 steps, towards 0.12 eV/Å. Atoms tagged 0 stayed where the potentials put them, and those tagged 2 moved as one body. The undoped stacks' and crystalline oxides' values were calculated beforehand in the DFT code, with the same PAW files. A threshold shift is the vacuum step of a blank, which is the same stack with a layer of HfO₂, less this stack's. The blank's layer has as many cations as this one. What HSE06 adds to the blank is taken from a blank with eight. No cell was tested for whether bonds still join the silica to the hafnia.", "check_against_measurements": "At this dose the method failed its check. With La, Al and Y, mean shifts from the blank were 0.37 V off, where predicting no shift gives 0.29, though the three came out in the measured order. From the stack with no layer, which wasn't the check's zero, they were 0.20 V off. The measured values were interpolated or scaled from other doses, and the other elements and quantities are unchecked at this one. No measured shift was compared for Ca. No measured shift was compared for Ce.", "limits": "There is no silicon channel, gate metal or fixed charge, and the layer was put at the interface by hand. The potentials have no explicit long-range electrostatics. PET-MAD's energies favour large dipoles more than r²SCAN's do, so it probably exaggerates differences between layers. The slab's free faces can set its gap. The melt's height is fixed by an assumed volume for each oxide, which the added thickness mostly repeats.", "note": "This is one small glass. Its step scatters from glass to glass by 0.6 to 1.2 V, depending on the layer, so only the mean of many is a prediction. A state's shares are as the DFT code divides it among the atoms, and another division would give other shares.", "zero_of_the_shifts": "The blank only adds HfO₂ to HfO₂, which should shift nothing, yet its vacuum step lies 0.41 ± 0.05 V from that of the stack with no layer, for an unknown cause. So the zero of these shifts is unsure by about that much, and those from the blank were mostly more negative than the measured ones.", "threshold_shift_of_all_cells_V": {"mean": -0.842, "standard_error": 0.06, "cells": 122, "mean_from_the_stack_with_no_layer": -0.416}, "r2SCAN": {"vacuum_step_hafnia_less_silica_eV": -0.756, "slab_gap_eV": 1.131, "highest_filled_state_shares": {"Si": 0.0, "O": 0.95, "Hf": 0.05, "Ce": 0.0, "Ca": 0.0}, "lowest_empty_state_shares": {"Si": 0.0, "O": 0.03, "Hf": 0.0, "Ce": 0.96, "Ca": 0.0}, "threshold_shift_V": -1.066, "largest_force_left_eV_per_angstrom": 0.163, "dopants": {"Ca": {"effective_coordination_number": 5.02, "oxygen_bond_angstrom": 2.382, "share_of_its_oxygens_on_Si": 0.56, "share_of_its_oxygens_on_Hf": 0.4}, "Ce": {"effective_coordination_number": 4.73, "oxygen_bond_angstrom": 2.211, "share_of_its_oxygens_on_Si": 0.52, "share_of_its_oxygens_on_Hf": 0.38}}, "Si_O_Si_bridges": 38, "oxygens_on_one_Si": 20, "O_O_bonds": 0}, "structure_from_the_learned_potentials": {"cell_angstrom": [10.5, 10.5, 30.0], "elements": "Si Si Si O O O O O Si O O O O O O O O O Si O Si O O O Si O O O O O Si O Si O O Si Si O Si Si Si O O O Si O O O Si O O Si O Si Si O O O O O O O O Si O O O Si Si O Si Si Hf O O Hf Hf O Hf O O O O O O Hf O Hf O Hf Hf O O Hf Hf O O O O Hf O O Hf O O O O Hf Hf Hf O Hf O O O O O Hf O O O O O Hf O Hf Hf O Hf O O O Hf O Hf O O O O O Hf O O O O O Ce O Ce O Ca Ca Ca O O Ce O O Ce O Ca O O O O O O Ce O Ca Ce O Ca O", "tags": "101000110010010110110100101010110101100011110110011011010001100101011000122122212221121222221212122211121121112211112121112121221111222221211121111111111111111111111111111111", "positions_angstrom": [[5.47, 9.554, 10.536], [5.356, 6.507, 5.673], [5.586, 1.529, 8.969], [4.18, 5.397, 5.512], [1.628, 4.806, 5.44], [1.114, 8.47, 7.607], [4.781, 2.188, 10.203], [0.155, 1.134, 16.855], [8.049, 5.33, 5.885], [6.78, 2.412, 8.338], [2.936, 2.295, 12.042], [6.089, 2.103, 5.821], [2.906, 4.525, 7.736], [4.098, 10.336, 11.115], [0.042, 10.028, 5.808], [7.796, 1.05, 19.207], [5.077, 9.953, 13.872], [6.75, 5.894, 5.08], [2.916, 5.585, 8.948], [9.888, 1.062, 13.82], [1.043, 8.726, 6.015], [5.273, 8.199, 9.652], [2.514, 9.02, 5.456], [9.442, 9.755, 8.141], [0.892, 1.718, 9.237], [4.476, 9.098, 7.359], [0.79, 9.179, 10.085], [7.927, 3.803, 6.393], [1.521, 0.028, 12.336], [8.487, 1.21, 6.59], [0.346, 4.576, 10.16], [2.385, 1.209, 9.614], [0.017, 8.71, 8.765], [2.652, 7.684, 12.412], [3.513, 2.834, 5.799], [3.49, 1.389, 10.812], [8.87, 4.618, 15.765], [0.571, 7.324, 5.354], [4.574, 1.642, 6.172], [4.758, 7.742, 8.193], [1.578, 1.546, 16.187], [10.49, 1.123, 10.502], [6.181, 0.127, 9.541], [1.414, 2.733, 15.074], [0.358, 5.767, 5.793], [0.815, 3.3, 9.309], [9.596, 9.593, 12.063], [5.62, 6.753, 7.256], [9.351, 6.058, 8.319], [1.49, 5.719, 9.802], [9.371, 4.993, 9.562], [4.083, 9.208, 5.778], [3.96, 5.131, 10.06], [9.327, 10.034, 13.617], [9.804, 0.37, 7.012], [9.604, 7.439, 9.093], [4.896, 7.964, 5.054], [0.142, 5.61, 7.414], [4.504, 1.344, 7.777], [0.501, 4.262, 11.738], [4.174, 7.079, 14.967], [0.369, 1.413, 7.717], [4.37, 0.25, 5.355], [3.816, 5.419, 15.146], [9.456, 5.36, 5.058], [3.58, 5.467, 16.768], [3.315, 7.041, 8.359], [0.366, 10.19, 11.263], [6.486, 9.24, 13.427], [8.207, 6.273, 7.205], [3.06, 4.377, 6.113], [7.349, 2.369, 6.802], [6.31, 7.605, 19.648], [9.785, 5.243, 24.89], [6.288, 8.05, 24.945], [6.252, 2.415, 19.795], [1.039, 9.201, 24.514], [9.787, 10.493, 24.891], [8.036, 3.95, 24.519], [9.316, 3.556, 16.934], [1.037, 7.731, 23.124], [1.035, 5.207, 22.932], [2.786, 5.243, 24.886], [2.791, 3.824, 20.865], [7.981, 8.913, 19.268], [2.787, 1.368, 23.416], [2.761, 9.125, 21.059], [8.039, 9.2, 24.519], [6.284, 2.8, 24.946], [6.286, 1.364, 23.421], [1.036, 3.951, 24.514], [8.034, 2.48, 23.132], [6.231, 3.851, 21.201], [2.788, 6.617, 23.416], [8.034, 4.954, 20.793], [4.545, 10.456, 22.933], [6.3, 1.11, 21.344], [2.788, 8.053, 24.941], [4.542, 5.208, 22.934], [4.537, 3.951, 24.516], [1.006, 6.376, 19.32], [2.791, 6.355, 21.238], [0.978, 10.334, 20.827], [8.038, 7.73, 23.13], [7.98, 9.904, 16.468], [9.748, 9.083, 21.098], [8.036, 5.204, 22.936], [2.697, 7.716, 19.609], [9.732, 7.672, 19.619], [4.367, 7.7, 16.889], [4.539, 7.732, 23.128], [9.785, 1.365, 23.418], [9.846, 7.737, 17.525], [7.712, 3.67, 19.151], [4.681, 1.044, 19.274], [6.25, 6.341, 21.269], [8.036, 10.455, 22.936], [2.835, 2.358, 19.347], [6.286, 5.241, 24.893], [9.737, 1.092, 21.216], [2.491, 7.828, 17.517], [9.797, 6.329, 21.276], [1.035, 10.456, 22.932], [8.066, 10.266, 20.845], [9.79, 8.053, 24.942], [4.503, 10.212, 20.83], [4.54, 9.201, 24.516], [1.035, 2.48, 23.125], [1.047, 4.945, 20.744], [1.13, 1.186, 19.336], [4.667, 3.594, 19.132], [6.259, 9.102, 21.066], [6.288, 6.615, 23.42], [4.537, 2.482, 23.126], [9.786, 6.616, 23.417], [6.287, 10.491, 24.895], [2.788, 10.494, 24.884], [2.196, 0.226, 15.36], [2.785, 2.803, 24.94], [4.534, 8.842, 19.192], [4.504, 4.997, 20.77], [2.861, 1.152, 21.2], [9.787, 2.803, 24.943], [7.701, 10.313, 13.729], [6.322, 7.732, 17.499], [8.029, 6.385, 19.389], [9.799, 2.499, 18.904], [8.45, 3.754, 14.461], [0.909, 2.45, 13.059], [9.899, 8.99, 14.71], [6.687, 5.388, 13.839], [0.804, 9.372, 16.96], [8.506, 1.672, 15.605], [7.489, 5.487, 16.122], [4.531, 6.381, 19.246], [8.404, 7.685, 16.026], [2.788, 1.989, 17.214], [2.559, 5.1, 14.191], [6.4, 10.271, 17.665], [9.805, 3.857, 20.704], [1.226, 5.547, 17.119], [9.951, 5.813, 15.615], [6.34, 9.074, 11.799], [5.042, 4.361, 14.991], [6.256, 1.77, 16.751], [6.958, 7.847, 14.135], [4.656, 9.638, 16.486], [3.002, 9.169, 13.554], [4.954, 5.625, 12.514], [5.776, 4.229, 17.124], [3.135, 5.412, 12.039], [1.221, 3.753, 18.879], [4.411, 1.235, 15.524], [0.962, 8.95, 19.298]]}, "structure_after_r2SCAN": {"cell_angstrom": [10.5, 10.5, 30.0], "elements": "Si Si Si O O O O O Si O O O O O O O O O Si O Si O O O Si O O O O O Si O Si O O Si Si O Si Si Si O O O Si O O O Si O O Si O Si Si O O O O O O O O Si O O O Si Si O Si Si Hf O O Hf Hf O Hf O O O O O O Hf O Hf O Hf Hf O O Hf Hf O O O O Hf O O Hf O O O O Hf Hf Hf O Hf O O O O O Hf O O O O O Hf O Hf Hf O Hf O O O Hf O Hf O O O O O Hf O O O O O Ce O Ce O Ca Ca Ca O O Ce O O Ce O Ca O O O O O O Ce O Ca Ce O Ca O", "tags": "101000110010010110110100101010110101100011110110011011010001100101011000122122212221121222221212122211121121112211112121112121221111222221211121111111111111111111111111111111", "positions_angstrom": [[5.439, 9.574, 10.496], [5.356, 6.507, 5.673], [5.581, 1.54, 8.965], [4.18, 5.397, 5.512], [1.628, 4.806, 5.44], [1.114, 8.47, 7.607], [4.791, 2.202, 10.207], [-0.141, 1.587, 16.733], [8.049, 5.33, 5.885], [6.78, 2.412, 8.338], [3.06, 2.171, 12.196], [6.089, 2.103, 5.821], [2.906, 4.525, 7.736], [4.048, 10.33, 11.035], [0.042, 10.028, 5.808], [7.351, 1.619, 19.178], [4.984, 10.3, 13.76], [6.75, 5.894, 5.08], [2.912, 5.578, 8.949], [9.735, 1.372, 13.691], [1.043, 8.726, 6.015], [5.278, 8.193, 9.652], [2.514, 9.02, 5.456], [9.442, 9.755, 8.141], [0.861, 1.764, 9.231], [4.476, 9.098, 7.359], [0.722, 9.213, 10.117], [7.927, 3.803, 6.393], [1.387, 0.192, 12.319], [8.487, 1.21, 6.59], [0.351, 4.605, 10.141], [2.349, 1.305, 9.685], [0.017, 8.71, 8.765], [2.394, 8.098, 12.397], [3.513, 2.834, 5.799], [3.508, 1.412, 10.836], [8.543, 5.058, 15.791], [0.571, 7.324, 5.354], [4.574, 1.642, 6.172], [4.758, 7.742, 8.193], [1.225, 2.172, 16.105], [10.388, 1.161, 10.421], [6.174, 0.13, 9.508], [0.897, 3.356, 15.018], [0.358, 5.767, 5.793], [0.801, 3.346, 9.265], [9.512, 9.719, 12.105], [5.62, 6.753, 7.256], [9.351, 6.058, 8.319], [1.452, 5.781, 9.746], [9.359, 5.008, 9.576], [4.083, 9.208, 5.778], [3.865, 5.131, 10.138], [9.194, 10.326, 13.598], [9.804, 0.37, 7.012], [9.606, 7.44, 9.089], [4.896, 7.964, 5.054], [0.142, 5.61, 7.414], [4.504, 1.344, 7.777], [0.558, 4.294, 11.708], [3.808, 7.656, 14.924], [0.369, 1.413, 7.717], [4.37, 0.25, 5.355], [3.566, 5.963, 15.075], [9.456, 5.36, 5.058], [3.31, 6.034, 16.693], [3.315, 7.041, 8.359], [0.258, 10.273, 11.243], [6.373, 9.534, 13.378], [8.207, 6.273, 7.205], [3.06, 4.377, 6.113], [7.349, 2.369, 6.802], [5.88, 8.182, 19.624], [9.337, 5.825, 24.861], [5.84, 8.632, 24.916], [5.809, 2.99, 19.777], [0.591, 9.783, 24.485], [9.339, 11.075, 24.862], [7.588, 4.532, 24.49], [8.91, 3.95, 16.942], [0.589, 8.313, 23.094], [0.587, 5.789, 22.903], [2.338, 5.825, 24.856], [2.365, 4.393, 20.852], [7.557, 9.484, 19.24], [2.339, 1.949, 23.386], [2.336, 9.699, 21.04], [7.591, 9.782, 24.489], [5.836, 3.382, 24.917], [5.838, 1.946, 23.392], [0.588, 4.533, 24.484], [7.586, 3.061, 23.103], [5.788, 4.421, 21.184], [2.34, 7.199, 23.386], [7.586, 5.53, 20.77], [4.097, 11.038, 22.904], [5.854, 1.682, 21.31], [2.34, 8.635, 24.912], [4.094, 5.789, 22.905], [4.089, 4.533, 24.487], [0.585, 6.946, 19.324], [2.36, 6.928, 21.213], [0.554, 10.914, 20.798], [7.59, 8.312, 23.1], [7.57, 10.416, 16.408], [9.321, 9.671, 21.083], [7.588, 5.786, 22.906], [2.261, 8.286, 19.605], [9.306, 8.243, 19.63], [3.955, 8.235, 16.918], [4.091, 8.313, 23.098], [9.337, 1.947, 23.389], [9.477, 8.271, 17.56], [7.269, 4.248, 19.129], [4.246, 1.624, 19.235], [5.806, 6.918, 21.227], [7.588, 11.037, 22.907], [2.405, 2.944, 19.326], [5.838, 5.823, 24.863], [9.294, 1.684, 21.153], [2.056, 8.328, 17.488], [9.351, 6.902, 21.252], [0.587, 11.038, 22.902], [7.626, 10.839, 20.817], [9.342, 8.634, 24.912], [4.062, 10.794, 20.794], [4.093, 9.783, 24.487], [0.587, 3.062, 23.095], [0.616, 5.514, 20.735], [0.701, 1.759, 19.291], [4.234, 4.184, 19.103], [5.813, 9.686, 21.009], [5.84, 7.196, 23.39], [4.089, 3.063, 23.097], [9.338, 7.198, 23.388], [5.839, 11.073, 24.865], [2.34, 11.075, 24.855], [1.926, 1.066, 15.034], [2.337, 3.385, 24.91], [4.099, 9.425, 19.119], [4.068, 5.575, 20.746], [2.418, 1.731, 21.156], [9.339, 3.384, 24.914], [7.575, 10.614, 13.617], [5.917, 8.271, 17.461], [7.599, 6.96, 19.36], [9.359, 3.049, 18.942], [8.109, 4.212, 14.481], [0.983, 2.517, 13.082], [9.696, 9.406, 14.818], [6.497, 5.801, 13.753], [0.412, 9.872, 16.935], [8.315, 2.103, 15.493], [7.177, 5.956, 16.14], [4.085, 6.97, 19.21], [8.028, 8.126, 16.107], [2.409, 2.59, 17.145], [2.368, 5.539, 14.095], [5.994, 10.833, 17.602], [9.364, 4.441, 20.68], [0.92, 6.094, 17.144], [9.635, 6.248, 15.708], [6.297, 9.179, 11.787], [4.802, 4.918, 14.945], [5.859, 2.31, 16.709], [6.77, 8.175, 14.173], [4.188, 10.158, 16.362], [2.957, 9.507, 13.549], [4.738, 6.331, 12.514], [5.472, 4.749, 17.106], [2.952, 5.922, 11.989], [0.804, 4.329, 18.866], [4.113, 1.82, 15.39], [0.542, 9.529, 19.281]]}, "run_times": ["melt and quench of 2 cells with the learned potential PET-MAD, 64 runs (174 atoms): 2,897 to 6,172 s each on 4 vCPUs (AMD EPYC, Intel Xeon).", "r²SCAN relaxation, 128 runs (174 atoms): 492 to 6,508 s each on 16 vCPUs (AMD EPYC, Intel Xeon).", "HSE06 single point, 3 runs (174 atoms): 1,021 to 1,399 s each on 16 vCPUs (Intel Xeon)."]}